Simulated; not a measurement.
{"material": "A free film of monoclinic (P2₁/c) HfO2 with (111) faces, 8 layers of cations thick, with its lattice free, bare", "series": ["A free film of monoclinic (P2₁/c) HfO2 with (111) faces, 8 layers of cations thick, bare. What changes is the strain.", "A free film of monoclinic (P2₁/c) HfO2 with (111) faces, with its lattice free, bare. What changes is the thickness.", "A free film of HfO2 with faces that come from the fluorite cube's {111}, 8 layers of cations thick, with its lattice free, bare. What changes is the phase and its face.", "A free film of a compound in the phase monoclinic (P2₁/c) with (111) faces, 8 layers of cations thick, with its lattice free, bare. What changes is the compound."], "method": "Plane-wave PAW DFT in VASP 6.6.1, with static nuclei and a 600 eV cutoff, on a neutral periodic film of Hf32O64 with 14 Å of vacuum and a dipole correction. It was cut from the crystal's r²SCAN+rVV10 structure (indexed on a cell of 5.087, 5.183 and 5.249 Å at 90.0°, 99.3° and 90.0°), with a face of 7.262 × 7.377 Å at 114.9°. Energies are on a 1×2 k-mesh that is shifted off Γ. Levels are on a 2×2 one with Γ, which can miss a band's edge, and so are HSE06's energies, as differences from r²SCAN+rVV10's. One-shot HSE06 is HSE06's energy and levels on r²SCAN+rVV10's orbitals, without self-consistency. There is no vibrational energy, substrate or electrode. It began as the film that was found at that lattice with the help of the learned potential PET-MAD, whose search is in its own record, and r²SCAN+rVV10 then relaxed its atoms and its face's cell, with steps from PET-MAD. Areas are those before that, and its bonds are compared with the crystal's with that strain undone. Every atom was free, with no symmetry. The other functionals' values are single points on that structure and on its crystal's. By our own marks, a film keeps its phase if at most a twentieth of its middle layers' bonds break, as few are new, and as vectors they lie within 0.42 Å of the crystal's on average. A bond that moves by over 1.2 Å counts as broken.", "known_errors": ["r²SCAN+rVV10's bare surface energies, as means over Wulff shapes, against 17 measured on oxides, nearly all by calorimetry on powders: 28% off on average (our mark is 25%), and 7 are too large in size; the changes between them are 79% off (mark 50%), and 37 of 49 go the right way. This missed our marks. The measurements disagree too: monoclinic ZrO2 has 3.45 J/m² by its heat of solution (Radha et al., 2009), and 1.93 by that of adsorbing water (Drazin and Castro, 2015).", "r²SCAN+rVV10's shifts of the outer atoms, against 18 from diffraction on TiO2, Al2O3, MgO and ZnO: 64% off on average (our mark is 40%), and 12 are too large in size; 16 of 18 have the right sign. This missed our marks.", "The crystals' ionisation energies in HSE06, one-shot or self-consistent, against 9 from photoemission on oxides and GaN: 7% off on average (our mark is 10%), and 3 are too large in size; the changes between them are 71% off (mark 50%), and 24 of 27 go the right way. This missed our marks.", "A search with twice the effort, from another seed, found a lower form, by over 0.02 J/m², in 0 of 40 bare films that keep their phase. The largest gain was 0.00 J/m², or 0% of their mean surface energy.", "The records give the forms so found, but a film with no such start may have missed as much.", "In PBEsol, Quantum ESPRESSO's energies for each area differ from VASP's by 1.1% on average, in 82 of our bare films.", "On average over the 348 of our bare HfO2 films that had both, one-shot HSE06 differs from self-consistent HSE06 by 0.3% in the energy for each area, +0.05 eV (+0.6%) in the ionisation energy and +0.13 eV (+2.5%) in the gap.", "Another code, our DFT code, with its own PAW files, puts the polar, antipolar and tetragonal crystals' r²SCAN+rVV10 energies over the monoclinic's within 2.1 meV per cation of VASP's, and within 3.5%."], "thickness_at_the_crystal's_density_nm": 2.25, "r²SCAN+rVV10_phase": "Of the 140 bonds that its middle has as cut, it has broken 0, and it has made 0 new. As vectors they lie 0.03 Å from the crystal's. The coordination there is 6.7. So it keeps its phase.", "energies": {"about": "The film's energy over that of its crystal, for the area of its two faces, so it's their mean.", "surface_energy_J_per_m2": {"r²SCAN+rVV10": 1.693, "r²SCAN": 1.46, "PBEsol": 1.367, "LDA": 1.563, "one-shot HSE06": 1.314, "spread_as_percent_of_the_main_value": 22}, "the_compound's_usual_phase": "monoclinic (P2₁/c)", "the_film's_energy_over_that_phase's_crystal_meV_per_cation": {"r²SCAN+rVV10": 320.8, "r²SCAN": 276.8, "PBEsol": 259.2, "LDA": 296.3, "one-shot HSE06": 249.1}}, "r²SCAN+rVV10_stress": {"principal_strains_percent": [0.06, -1.42], "energy_gained_by_freeing_the_lattice_meV_per_cation": 7.1}, "levels_eV": {"the_top's_vacuum_over_the_bottom's": {"r²SCAN+rVV10": 0.0, "r²SCAN": 0.0, "PBEsol": 0.0, "LDA": 0.0}, "about_the_edges": "Against the vacuum beside each face. The film's own edges are its last filled and first empty levels, wherever in the film they lie. The crystal's edges are those of the bulk, placed by the mean potential at the middle layers' cations, so they leave out surface states and confinement.", "the_film's_own_edges": {"r²SCAN+rVV10": {"top": {"ionisation_energy": 7.22, "electron_affinity": 2.79}, "bottom": {"ionisation_energy": 7.22, "electron_affinity": 2.79}, "gap": 4.43}, "one-shot HSE06": {"top": {"ionisation_energy": 7.98, "electron_affinity": 2.33}, "bottom": {"ionisation_energy": 7.97, "electron_affinity": 2.33}, "gap": 5.64}}, "the_crystal's_edges": {"r²SCAN+rVV10": {"top": {"ionisation_energy": 7.38, "electron_affinity": 2.82}, "bottom": {"ionisation_energy": 7.38, "electron_affinity": 2.82}, "gap": 4.56}, "one-shot HSE06": {"top": {"ionisation_energy": 8.11, "electron_affinity": 2.36}, "bottom": {"ionisation_energy": 8.11, "electron_affinity": 2.36}, "gap": 5.75}}}, "r²SCAN+rVV10_structure": {"about": "Coordinations are Hoppe's effective ones, with their weighted bond lengths. An anion's charge is Bader's, with its hydrogens'. A face's anions are those down to 1.2 Å under its outer layer of cations.", "space_group_within_0.05_A": "P-1", "its_cut_leaves_two_like_faces": true, "the_crystal": {"coordination": 6.8, "bond_A": 2.125, "bader_charge_e": 2.65, "anions": ["4 O on 3 cations at 2.08 Å, -1.30 e", "4 O on 4 cations at 2.19 Å, -1.35 e"]}, "layers_of_cations_from_the_top": {"coordination": [5.6, 6.7, 6.7, 6.7, 6.7, 6.7, 6.7, 5.6], "bond_A": [2.096, 2.116, 2.118, 2.119, 2.119, 2.118, 2.116, 2.096], "bader_charge_e": [2.62, 2.65, 2.65, 2.65, 2.65, 2.65, 2.65, 2.62]}, "spacings_between_them_A": [2.82, 2.833, 2.832, 2.831, 2.832, 2.834, 2.82], "their_changes_from_the_crystal's_percent": [0.4, 0.8, 0.8, 0.7, 0.8, 0.8, 0.4], "each_face's_anions_and_any_foreign_ones_inside": {"top": ["2 O on 2 cations at 1.99 Å, -1.26 e", "4 O on 3 cations at 2.13 Å, -1.33 e", "2 O on 4 cations at 2.19 Å, -1.34 e"], "bottom": ["2 O on 2 cations at 1.99 Å, -1.26 e", "4 O on 3 cations at 2.13 Å, -1.33 e", "2 O on 4 cations at 2.19 Å, -1.34 e"]}, "cell_A": [[7.183, 0.045, 0.0], [-3.03, 6.654, 0.0], [0.0, 0.0, 36.0]], "fractional_positions": {"O": "0.2412 0.2748 0.8060; 0.8839 0.3785 0.7987; 0.4375 0.9961 0.7967; 0.8616 0.8755 0.7914; 0.0915 0.7031 0.7613; 0.4883 0.5702 0.7597; 0.0259 0.1927 0.7468; 0.6665 0.2961 0.7427; 0.6154 0.9382 0.7284; 0.2582 0.0376 0.7227; 0.8065 0.6754 0.7166; 0.2087 0.5252 0.7112; 0.4472 0.3638 0.6821; 0.8471 0.2077 0.6764; 0.3933 0.8516 0.6710; 0.0500 0.9559 0.6637; 0.9667 0.5900 0.6513; 0.6231 0.6977 0.6446; 0.1710 0.3468 0.6371; 0.5678 0.1861 0.6323; 0.8122 0.0217 0.6036; 0.2096 0.8596 0.5983; 0.7580 0.5112 0.5920; 0.4195 0.6200 0.5844; 0.3274 0.2481 0.5728; 0.9869 0.3556 0.5652; 0.5360 0.0084 0.5594; 0.9327 0.8441 0.5539; 0.1764 0.6802 0.5248; 0.5730 0.5157 0.5194; 0.1216 0.1684 0.5133; 0.7828 0.2769 0.5057; 0.6896 0.9047 0.4944; 0.3507 0.0133 0.4867; 0.8994 0.6659 0.4806; 0.2959 0.5014 0.4752; 0.5397 0.3376 0.4461; 0.9363 0.1732 0.4407; 0.4855 0.8259 0.4348; 0.1450 0.9335 0.4272; 0.0529 0.5617 0.4156; 0.7144 0.6703 0.4081; 0.2629 0.3221 0.4018; 0.6602 0.1599 0.3965; 0.9046 0.9955 0.3677; 0.3014 0.8348 0.3629; 0.8494 0.4839 0.3554; 0.5059 0.5916 0.3487; 0.4223 0.2256 0.3364; 0.0792 0.3300 0.3290; 0.6253 0.9740 0.3236; 0.0252 0.8178 0.3179; 0.2638 0.6564 0.2888; 0.6660 0.5062 0.2834; 0.2142 0.1440 0.2773; 0.8570 0.2434 0.2716; 0.8060 0.8855 0.2573; 0.4465 0.9889 0.2533; 0.9841 0.6114 0.2403; 0.3809 0.4784 0.2387; 0.6109 0.3061 0.2086; 0.0350 0.1854 0.2034; 0.5886 0.8030 0.2013; 0.2314 0.9068 0.1940", "Hf": "0.1793 0.0208 0.7793; 0.7162 0.0833 0.7776; 0.1785 0.4582 0.7727; 0.7719 0.5711 0.7705; 0.5280 0.6718 0.7020; 0.0968 0.7448 0.6989; 0.5618 0.1464 0.6945; 0.1239 0.2171 0.6913; 0.8917 0.3313 0.6219; 0.4575 0.4062 0.6200; 0.9237 0.8021 0.6161; 0.4889 0.8775 0.6140; 0.2566 0.9891 0.5436; 0.8206 0.0627 0.5413; 0.2880 0.4609 0.5374; 0.8528 0.5356 0.5350; 0.6196 0.6460 0.4650; 0.1843 0.7207 0.4627; 0.6517 0.1189 0.4587; 0.2158 0.1925 0.4564; 0.9836 0.3041 0.3861; 0.5487 0.3794 0.3839; 0.0149 0.7754 0.3800; 0.5806 0.8502 0.3781; 0.3485 0.9645 0.3087; 0.9106 0.0352 0.3055; 0.3756 0.4369 0.3011; 0.9445 0.5098 0.2980; 0.7006 0.6105 0.2295; 0.2939 0.7234 0.2273; 0.7563 0.0983 0.2224; 0.2933 0.1607 0.2207"}}, "run_times": ["a crystal's r²SCAN+rVV10 relaxation in VASP, with steps from PET-MAD (12 atoms): 473 s on 16 vCPUs (AMD EPYC).", "a search of the faces with the learned potential PET-MAD, 2 runs (96 atoms): 242 to 283 s each on 16 vCPUs (AMD EPYC, Intel Xeon).", "a film's r²SCAN+rVV10 relaxation in VASP, with steps from PET-MAD, 2 runs (96 atoms): 1,546 to 2,060 s each on 32 vCPUs (AMD EPYC).", "relaxations with the learned potential PET-MAD (96 atoms): 54 s on 8 vCPUs (AMD EPYC).", "a film's single points in VASP, in r²SCAN+rVV10, r²SCAN, PBEsol and the LDA, with Bader's charges by critic2 (96 atoms): 2,089 s on 32 vCPUs (AMD EPYC).", "a film's one-shot HSE06 single point in VASP, after one in r²SCAN+rVV10 (96 atoms): 1,938 s on 32 vCPUs (AMD EPYC).", "a crystal's single points in VASP, in r²SCAN+rVV10, r²SCAN, PBEsol and the LDA, with Bader's charges by critic2 (12 atoms): 330 s on 8 vCPUs (AMD EPYC).", "a crystal's one-shot HSE06 single point in VASP, after one in r²SCAN+rVV10, 2 runs (12 atoms): 135 to 345 s each on 8 vCPUs (AMD EPYC).", "a crystal's single points in VASP, in r²SCAN+rVV10, r²SCAN, PBEsol and the LDA, with Bader's charges by critic2 (12 atoms): 176 s on 16 vCPUs (AMD EPYC)."]}